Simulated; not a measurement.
{"formula": "Li3Sn2", "space_group": "P2_1/m", "property": "plasma frequency and Fermi velocity", "method": {"name": "r²SCAN", "program": "The DFT code and BoltzTraP2 26.3.1", "known_error": "In our tests on 28 metals, its plasma frequencies missed the measured ones by 13% in the median and were mostly too high, most of all in the magnets Fe and FeSn, at 1.7 and 2.6 times the measured."}, "notes": ["BoltzTraP2 interpolated the bands from 780 irreducible k-points. The sums over the Fermi surface are at 300 K, without spin–orbit coupling. The plasma frequency is Drude's, unscreened. All electrons are taken to have one mean free path λ, which isn't calculated. Correlations that make electrons heavier are left out."], "values": {"plasma_frequency_eV": 4.73, "rms_fermi_velocity_1e5_m_per_s": 10.1, "resistivity_times_mean_free_path_1e-16_ohm_m2": 23.2, "lowest_plasma_frequency_eV": 2.08, "highest_plasma_frequency_eV": 6.21, "resistivity_times_mean_free_path_along_best_axis_1e-16_ohm_m2": 13.7, "resistivity_times_mean_free_path_along_worst_axis_1e-16_ohm_m2": 100}, "structure": {"cell": {"a": 4.443, "b": 4.311, "c": 10.602, "beta": 102.02}, "sites": [["Li", "2e", 0.0452, 0.25, 0.0909], ["Li", "2e", 0.6516, 0.25, 0.305], ["Li", "2e", 0.8537, 0.25, 0.7052], ["Sn", "2e", 0.2411, 0.25, 0.4841], ["Sn", "2e", 0.4515, 0.25, 0.9024]], "relaxed_in": "r²SCAN", "starting_structure": "a calculated one from the Open Quantum Materials Database"}, "ground_state": {"method": "r²SCAN", "program": "dft", "energy_above_hull_meV_per_atom": 10, "magnetic_order": "none"}, "notes_on_the_results": {"notes": ["The plasma frequency is 6.21 eV along a, 4.93 along b and 2.08 normal to the ab plane, with a root mean square of 4.73. On their own k-mesh, these sums have 0.17 states per eV and atom at the Fermi level.", "The resistivity times λ is 13.7 × 10⁻¹⁶ Ω m² along a, 21.6 along b and 100 normal to the ab plane, with a harmonic mean of 23.2.", "The remaining notes are on the crystal's structure and ground state.", "The crystal's structure is within 0.1 Å of space group Cmcm."]}, "run_times": {"this_property": ["r²SCAN single point with band energies, 5 runs (10 atoms, 240 k-points): from 5 s (bands at 109 k-points) to 15 s (bands at 780 k-points) on 16 vCPUs, summing to 45 s.", "BoltzTraP2, band interpolation and Boltzmann transport, 3 runs (10 atoms, 6 bands): from 9 s (109 irreducible k-points) to 14 s (780 irreducible k-points) on 4 vCPUs (AMD EPYC), summing to 35 s.", "Together these used 14 vCPU-minutes."]}}